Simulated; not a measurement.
{"formula": "V2CoNi6", "space_group": "Fmmm", "property": "magnetocrystalline anisotropy and orbital moments", "method": {"name": "r²SCAN with spin–orbit coupling, in the projected form, by second variation, summed by tetrahedra", "program": "dft", "known_error": "On 20 ferromagnetic metals in our tests, given their measured structures and orders, it had the measured easy direction for 16 and the anisotropy constant within a factor of two for 10, but another order can reverse its sign. r²SCAN has no unique form for spins that can tilt. On 60 random magnets with small cells, in the DFT code but with smearing, older PAW data and coarser k-meshes, the spin–orbit part in its multicollinear form, which we trust less, differed from the projected form's by a median of 21%, and had the other sign for 6. In the projected form, second variation came within 10% of self-consistent runs for 56 of the 58 of those that had both."}, "notes": ["In the calculated order, spins are opposed in all of the Co–V pairs at 2.43 Å and in none of the V–V pairs at 2.67 Å. The real crystal's pattern can be another.", "The anisotropy is for 0 K, and includes the dipolar energy. We haven't tested the orbital moments against measurements.", "An element's sites are numbered as they come in the structure.", "The remaining notes are on the crystal's structure and ground state.", "r²SCAN puts the magnetic metals Cr, Fe and Co too low in energy beside many of their compounds, so one that has been made can seem unstable, most of all where that element is among its competing phases.", "r²SCAN can give a metal moments that are too large, or that the real one lacks, and can choose the wrong order."], "values": {"anisotropy_constant_MJ_per_m3": 0.13, "anisotropy_energy_meV_per_magnetic_atom": 0.026, "easy_axis": "b", "hard_axis": "c", "direction_is_clear_of_the_k_point_error": true, "orbital_moments_μB": {"spins along b": {"V": -0.008, "Co": 0.048, "Ni1": 0.006, "Ni2": 0.006}, "spins along a": {"V": 0.001, "Co": 0.046, "Ni1": 0.007, "Ni2": 0.008}}}, "structure": {"cell": {"a": 3.527, "b": 10.446, "c": 10.692}, "sites": [["V", "8i", 0, 0, 0.3439], ["Co", "4a", 0, 0, 0], ["Ni", "8h", 0, 0.3308, 0], ["Ni", "16m", 0, 0.1644, 0.1686]], "relaxed_in": "r²SCAN", "starting_structure": "a calculated one from the Alexandria database"}, "ground_state": {"method": "r²SCAN", "program": "dft", "energy_above_hull_meV_per_atom": 104, "magnetic_order": "antiferromagnetic"}, "notes_on_the_results": {"notes": ["Spin–orbit coupling is added to the collinear state by second variation. In r²SCAN the spin moments within atomic spheres are V ±0.66, Co ±1.37, Ni1 ±0.05, Ni2 ±0.14 μB. The magnetic atoms are taken to be those of V and Co.", "The easiest direction is b. Spins along a cost 0.0264 meV per magnetic atom more, and along c, the hardest, 0.0300. The barrier between the first two is K = 0.129 MJ/m³, to within about 0.025 from the k-points and how they are summed.", "In meV per magnetic atom, the energy along a less that along b is made of +0.0214 from spin–orbit coupling in second variation with smearing, +0.0025 from removing the smearing and +0.0025 from the dipolar fields between the atoms (without a sample's shape). Half the change in each element's spin–orbit energy is V +0.0048, Co +0.0379, Ni −0.0199. That splits what two elements cause together equally between them, and would add up to the first part if second order were exact.", "Orbital moments are means over a site's atoms, projected on orthogonalised (Löwdin) atomic orbitals, in second variation, and positive where parallel to the atom's spin.", "The dipolar part is summed over the spin density of the run without spin–orbit coupling. It leaves out each atom's field on itself, taking an atom to be all the points that lie nearest to it.", "In its projected form, r²SCAN sees the spin density only along the direction that is being tested, so a tilt of the spins away from that direction has no exchange field.", "The finest k-mesh has 1,536 points. The directions' energies are summed on it by tetrahedra, which have no smearing but converge more slowly with the k-mesh. The density, the spin and orbital moments and the elements' shares have a Gaussian smearing of 0.1 eV. The PAW data and the cutoff, of 561 eV, are the defaults of the DFT code."]}, "run_times": {"this_property": ["r²SCAN single point (18 atoms, 192 k-points, spin-polarised): 57 s on 8 vCPUs (Intel Xeon).", "NumPy and SciPy, dipolar sum over the spin density: 10 s on 8 vCPUs (Intel Xeon).", "r²SCAN single point with force-theorem magnetic anisotropy, continued from the converged state, 2 runs (18 atoms, 192 k-points, spin-polarised): 4.1 min and 14 min (1,536-point k-mesh for the non-self-consistent bands) on 8 vCPUs (Intel Xeon).", "Together these used 2.5 vCPU-hours."]}}